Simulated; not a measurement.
{"film": "amorphous In–Zn oxide (In:Zn = 1:3)", "defect": "an oxygen vacancy", "method": "Plane-wave PAW DFT in VASP 6.6.1, with the potentials In_d, Ga_d_GW, Zn, O and H, at 450 eV, in a periodic amorphous cell of about 72 metal atoms, made self-consistent at the one k-point (¼, ¼, ¼). Each run begins with a rough one in PBEsol, which in a charged cell gives a BRMIX warning, as it starts from neutral atoms. Every run is a single point at a structure that r²SCAN relaxed in our DFT code, in a cell that a learned potential had quenched. A defect's structure is a minimum from a search about one site. It needn't be the lowest there, nor its charge the stable one. The cell has one defect for about 100 O, and a uniform background cancels any charge. Its O are matched to the perfect film's by the least movement, which also names any vacant site, and a distance from the defect is from the nearest of that site and its H. r²SCAN and LAK are meta-GGAs, and HSE06 is a screened hybrid. A quadrupole coupling, as NMR sees it, is C_Q = eQV_zz/h, where V_zz is the largest principal value in size of the electric field gradient at the nucleus, with the atoms at rest and no spin. η is that tensor's asymmetry, from 0 to 1, and near 1 the sign of C_Q means little. Q is 2.85783 for ²H, −25.58 for ¹⁷O, 772 for ¹¹⁵In, 107 for ⁷¹Ga and 122 for ⁶⁷Zn, in mb (Pyykkö, Mol. Phys. 116, 1328, 2018), the last good to 8%. The cores are frozen, so their polarisation is left out. The atoms described are any H, any hydroxyl's O, the nearest metal to any H on metal and, where electrons are trapped, the nearby metal or pair of metals whose spheres gain most s electrons in r²SCAN. Beside an H, those must also match the metals that hold the electrons in our DFT code. If that leaves no O or no metal, the most changed one is added, which is that within 4 Å whose 1s level the defect moves most, up or down. In, Ga and Zn count as bonded to O within 2.65, 2.35 and 2.5 Å, and to H within 2.45, 2.2 and 2.25, and H to O within 1.3.", "film's_making": "The film is modelled by 7 cubic, periodic and stoichiometric cells of 153 atoms, with no surface and no hydrogen of their own. A learned potential cooled each from a melt, at 30 K/ps from 1,900 to 700 K, at no pressure. Most compositions were cooled more slowly, but those like this one then tend to crystallise. 3 more of this film's cells were dropped for beginning to crystallise. r²SCAN relaxed the cells to zero pressure, though a cube keeps a shear stress of about 1 GPa, and aged them: it put a vacancy (neutral, and +2) or a proton at each O, or a hydride beside each metal atom, relaxed, undid that and relaxed again, and kept any form that was over 0.04 eV lower with no O–O or metal–metal bond. A wider search can still find lower ones. A sputtered or ALD film isn't made so, and its structure may differ.", "known_errors": "Against PySCF's r²SCAN with all electrons in 11 small molecules, the gradients at In, Ga and Zn were on average 10 to 12% too small with the usual potentials, and 2 to 4% with semicore ones, which free the next s and p shells. With either they were about 4% too small at O, and 3% too large at H. In four cells of amorphous InGaZnO₄, semicore potentials raised In's by 10%, Ga's by 9% and Zn's by 4%. No value here is corrected for that. In five defects' cells with the usual potentials, a cutoff of 600 eV or four k-points moved an element's in r²SCAN by under 1% on average. No larger cell was tried, and no second code has repeated a film.", "lab_check": "Against seven measured couplings of Zn, Ga and O in crystalline oxides and hydroxides, r²SCAN's median miss was 20%, which misses our bar of 15%, LAK's 20% and HSE06's 18%. r²SCAN's were 20 to 26% too small at three Ga, 43% at the one Zn, and up to 17% too large at three O. With semicore potentials, which we tried afterwards, its median miss was 18%. We found none at In or H, or in a film.", "series": "Quadrupole couplings: oxygen vacancies in amorphous In–Zn oxide (In:Zn = 1:3)", "cell": {"name": "cell 1, site 129", "atoms_with_no_defect": "In18 Zn54 O81", "side_Å": 12.35, "film's_density_g/cm³": 6.03}, "charge": "+2", "metals_about_the_vacant_site_in_the_perfect_film": "In3Zn", "atoms_within_4_Å_of_the_defect_or_described_below,_by_their_numbers_in_this_cell,_xyz_in_Å": "the vacant site: 0.00 0.00 0.00; O 140: 1.02 1.42 -0.28; In 17: 0.25 -0.43 -1.97; In 6: 2.03 -0.15 0.75; O 132: -1.62 0.21 -1.51; In 8: -1.45 2.06 -0.59; O 119: 2.02 -1.18 -1.17; O 136: -1.07 1.89 1.48; O 143: -1.08 -2.49 0.02; Zn 71: -2.52 -1.16 -0.46; Zn 24: -1.60 0.23 2.43; Zn 18: 0.83 2.44 1.45; O 74: 1.98 1.19 2.44; O 111: -3.07 -0.47 1.30; O 120: 2.14 -2.12 1.60; O 78: -0.12 -0.66 3.37; O 80: -0.20 2.76 -2.22; In 1: 0.76 -3.50 0.80; Zn 54: 1.47 3.14 -1.26; O 106: -0.81 -2.04 -3.04; O 142: 1.14 0.43 -3.60; Zn 29: -0.81 -3.41 -1.68", "about_this_form": ["The film doesn't go back once this defect is undone, so its changes include a lasting rearrangement."], "nuclei": [{"nucleus": "¹⁷O of atom 140", "is": "the most changed O within 4 Å", "neighbours_(and_how_many_O_each_metal_has)": "Zn at 2.02 Å (4 O), Zn at 2.04 Å (4 O), In at 2.13 Å (5 O), In at 2.57 Å (6 O), In at 2.62 Å (5 O)", "from_the_defect_Å": 1.77, "in_the_perfect_film": "Zn at 1.97 Å (5 O), Zn at 1.98 Å (4 O), Zn at 2.02 Å (5 O), In at 2.21 Å (6 O)", "moved_from_there_Å": 1.45, "in_the_perfect_film_in_r²SCAN": {"C_Q_MHz": 3.15, "η": 0.88}, "C_Q_MHz": {"r²SCAN": -3.65, "LAK": -3.53, "HSE06": -3.79}, "η": {"r²SCAN": 0.64, "LAK": 0.6, "HSE06": 0.65}}, {"nucleus": "⁶⁷Zn of atom 54", "is": "the most changed metal within 4 Å", "neighbours": "O at 1.97, 1.97, 2.00 and 2.04 Å; nearest metal Zn at 2.87 Å", "from_the_defect_Å": 3.69, "in_the_perfect_film": "O at 1.97, 2.05, 2.14, 2.17 and 2.17 Å; nearest metal Zn at 2.78 Å", "moved_from_there_Å": 0.73, "in_the_perfect_film_in_r²SCAN": {"C_Q_MHz": 13.9, "η": 0.22}, "C_Q_MHz": {"r²SCAN": 22.2, "LAK": 22.6, "HSE06": 22.6}, "η": {"r²SCAN": 0.82, "LAK": 0.82, "HSE06": 0.86}}], "other_atoms_within_4_Å": {"columns": "the atom (and its neighbours), its distance from the defect in Å, C_Q in MHz in the perfect film in r²SCAN, the same here in r²SCAN, LAK and HSE06, and η here in r²SCAN", "rows": ["In 17 (5 O) 2.03 228 -315 -312 -334 0.78", "In 6 (5 O, was 6 O) 2.17 -233 146 145 161 0.61", "O 132 (In2Zn, was In2Zn2) 2.22 -1.93 2.67 2.34 2.90 0.87", "In 8 (6 O) 2.59 265 133 132 140 0.99", "O 119 (In3Zn, was In3Zn2) 2.62 1.81 5.50 5.19 5.78 0.36", "O 136 (InZn3) 2.63 1.92 2.58 2.48 2.69 0.13", "O 143 (InZn3) 2.71 3.15 -2.72 -2.60 -2.88 0.66", "Zn 71 (4 O) 2.81 -20.6 12.9 13.1 13.2 0.80", "Zn 24 (4 O) 2.92 20.7 16.7 17.2 17.3 0.95", "Zn 18 (4 O) 2.95 13.8 21.1 21.5 21.6 0.66", "O 74 (InZn3) 3.36 -3.25 -2.99 -2.84 -3.14 0.67", "O 111 (InZn3) 3.37 4.44 -3.89 -3.76 -4.00 0.96", "O 120 (In2Zn2) 3.41 3.18 3.47 3.31 3.65 0.70", "O 78 (InZn3) 3.44 3.14 3.66 3.41 3.83 0.55", "O 80 (InZn3) 3.54 -2.17 2.50 2.44 2.54 0.58", "In 1 (5 O) 3.67 246 198 197 207 0.81", "O 106 (InZn3) 3.76 -2.96 -2.81 -2.70 -2.92 0.81", "O 142 (InZn3) 3.80 2.77 2.27 2.23 2.32 0.17", "Zn 29 (4 O) 3.88 -11.2 10.7 10.9 11.1 0.93"]}, "run_times": ["r²SCAN ground state, with core levels and field gradients, in VASP, 2 runs (152 to 153 atoms): 464 to 592 s each on 16 vCPUs (AMD EPYC).", "LAK ground state, with core levels and field gradients, in VASP (152 atoms): 513 s on 16 vCPUs (Intel Xeon).", "HSE06 ground state, with core levels and field gradients, in VASP (152 atoms): 1,837 s on 16 vCPUs (AMD EPYC)."]}